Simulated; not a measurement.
{"pair": "Co–Nb", "atomic_numbers": [27, 41], "series": ["Short-range repulsion between Co and another atom", "Short-range repulsion between Nb and another atom"], "about": "The energy of two neutral atoms as they're pushed together, over that of the separate atoms in the same method. It sets how an ion scatters and slows in plasma etching, sputtering and implantation. Each value is that of the lowest electronic state found with the nuclei at rest. A real collision can be too fast to stay in that state, and can eject electrons, and in a solid the neighbours change the last few eV.", "method": "All-electron calculations in PySCF, spin-unrestricted, with scalar relativity (spin-free X2C), Gaussian nuclei, density fitting and no spin–orbit coupling. The basis is Dyall's uncontracted all-electron triple-zeta one, to which we added even-tempered diffuse functions, and d and f functions in its gaps. It has no counterpoise correction. Of the functionals, r²SCAN is the main one, and only ωB97M-V has a term for dispersion.", "search": "At each distance r²SCAN searched the spins and the numbers of filled σ, π, δ and φ orbitals, in the like double-zeta basis, with real orbitals and the symmetry C2v. It moved one electron at a time, tried the neighbouring distances' configurations and orbitals, and tried opposite spins on the two atoms. The other methods ranked up to twelve of its configurations within 2 eV of its lowest, in that basis. Its own lowest few and each of theirs were then run in the triple-zeta basis, where each method gives its lowest. They all start from r²SCAN's orbitals, so they can miss a state that it puts higher or lacks, as where Hartree–Fock would part the two spins further, or slide into another of the same symmetry. No solution's stability was tested, so one may be a saddle point, and too high. For each free atom, up to eight within 2 eV were run in every method. A d-block atom was also run from every high-spin filling of its s and d orbitals, and of their hybrids. Under about 100 eV, Hartree–Fock then made a like search of its own for the pair, and gives the lower of its two results. MP2 and CCSD(T) weren't run on that search's states.", "correlated_methods": "CCSD(T) is unrestricted MP2 in the triple-zeta basis, plus the difference between CCSD(T) and MP2 in the double-zeta one, without its highest empty orbitals. For the pair it's the lowest over the configurations that are lowest in r²SCAN, ωB97M-V or MP2. A run with an amplitude over 0.6 has broken down, and isn't counted, for the pair or for an atom. CCSD(T) also needs the same Hartree–Fock determinant in both bases. So under 100 eV it isn't given where a jump in the difference between their MP2 correlation energies suggests otherwise, as at about 0.2% of points. MP2 and CCSD(T) correlate the outer 30 of the 68 electrons, and are given only at distances where a gap still lies between those and the rest. In MP2 tests of four heavy pairs that freeze shallow shells, that raised the repulsion by up to 4% at 20 to 110 eV, and by up to 16% at a few eV.", "formulas": "ZBL, Kr–C and Molière aren't calculations of this pair. They're the general screened Coulomb formulas that simulators of sputtering and implantation use, with the last two on Firsov's screening length, as in SDTrimSP's manual (Mutzke et al., report IPP 2019-02).", "numerical_checks": "A sample of 89 pairs was searched again, about twice as widely. Atoms with open d shells are the hardest to search, and there is one such atom in 39 of those pairs, and two in 14. Of the sample's 1845 distances, the second search was over 0.05 eV lower at 5 (at worst by 0.08 eV, for Mg–La at 2.2 Å, or 4% of its energy of 2.11 eV), and the first at 4 (at worst by 0.12 eV, for Br–Zr at 2 Å, or 7.1% of its energy of -1.67 eV). At 24 test geometries of 12 pairs, a much finer grid, exact integrals on the same density, and dropping fewer nearly dependent functions each moved r²SCAN's repulsion by at most 0.004 eV, and at most 0.7%.", "lab_check": "This sort of pair hasn't been checked against measurements, which we have only for pairs of noble gases. Pairs of noble gases missed our check against 26 curves of 14 pairs, which were fitted to the scattering of fast beams between 1954 and 1974, and mostly come from one review (Leonas, Sov. Phys. Usp. 15, 266 (1973)). At the middles of those curves, from 0.4 to 78 eV, r²SCAN's closest approach is off by a mean 5.4% (the mark was 5%, the signed mean is +3.7% and the worst 13%), CCSD(T)'s by 5.4% and the ZBL formula's by 9.7%. In its changes between pairs, of a mean 0.61 Å, r²SCAN is off by 21% (the mark was a third), with the right sign in 219 of the 222 over 0.1 Å.", "doubts": ["CCSD(T) puts the free Co atom's configuration that is lowest in r²SCAN 0.6 eV over another. So the two methods' curves end in unlike atoms, and r²SCAN's last few eV are less sure, as are the formulas' errors against them.", "Some of these results are doubtful; see the notes after them."], "free_atoms_in_r²SCAN": {"Co": {"spin": 3, "highest_filled_level_eV": -4.22}, "Nb": {"spin": 5, "highest_filled_level_eV": -3.62}}, "energies_eV": [{"distance_Å": 0.25, "r²SCAN": 11208.9, "LDA": 11183.9, "PBE0": 11202.0, "ωB97M-V": 11207.4, "Hartree–Fock": 11216.1, "ZBL": 11340.5, "Kr–C": 11102.5, "Molière": 11144.1}, {"distance_Å": 0.3, "r²SCAN": 7264.3, "LDA": 7244.8, "PBE0": 7259.5, "ωB97M-V": 7263.5, "Hartree–Fock": 7272.0, "MP2": 7269.0, "CCSD(T)": 7269.3, "ZBL": 7334.4, "Kr–C": 7223.9, "Molière": 7519.2}, {"distance_Å": 0.35, "r²SCAN": 4846.0, "LDA": 4830.5, "PBE0": 4842.8, "ωB97M-V": 4845.7, "Hartree–Fock": 4852.9, "MP2": 4848.9, "CCSD(T)": 4849.3, "ZBL": 4952.5, "Kr–C": 4895.5, "Molière": 5308.7}, {"distance_Å": 0.4, "r²SCAN": 3376.7, "LDA": 3363.6, "PBE0": 3374.8, "ωB97M-V": 3377.0, "Hartree–Fock": 3386.3, "MP2": 3378.9, "CCSD(T)": 3380.6, "ZBL": 3458.9, "Kr–C": 3422.6, "Molière": 3869.1}, {"distance_Å": 0.45, "r²SCAN": 2410.8, "LDA": 2399.0, "PBE0": 2408.8, "ωB97M-V": 2410.8, "Hartree–Fock": 2418.7, "MP2": 2412.8, "CCSD(T)": 2413.7, "ZBL": 2482.0, "Kr–C": 2453.5, "Molière": 2885.1}, {"distance_Å": 0.5, "r²SCAN": 1758.7, "LDA": 1748.4, "PBE0": 1756.8, "ωB97M-V": 1758.7, "Hartree–Fock": 1764.7, "MP2": 1760.3, "CCSD(T)": 1760.8, "ZBL": 1820.8, "Kr–C": 1795.6, "Molière": 2188.0}, {"distance_Å": 0.6, "r²SCAN": 984.3, "LDA": 977.1, "PBE0": 983.7, "ωB97M-V": 985.3, "Hartree–Fock": 991.5, "MP2": 985.6, "CCSD(T)": 987.0, "ZBL": 1032.2, "Kr–C": 1011.3, "Molière": 1304.0}, {"distance_Å": 0.7, "r²SCAN": 530.7, "LDA": 525.2, "PBE0": 530.0, "ωB97M-V": 531.0, "Hartree–Fock": 534.9, "MP2": 530.1, "CCSD(T)": 531.0, "ZBL": 616.6, "Kr–C": 600.0, "Molière": 802.9}, {"distance_Å": 0.8, "r²SCAN": 292.6, "LDA": 288.3, "PBE0": 292.4, "ωB97M-V": 293.0, "Hartree–Fock": 297.1, "MP2": 291.3, "CCSD(T)": 292.7, "ZBL": 382.9, "Kr–C": 370.1, "Molière": 505.5}, {"distance_Å": 0.9, "r²SCAN": 167.3, "LDA": 163.5, "PBE0": 167.3, "ωB97M-V": 167.8, "Hartree–Fock": 172.6, "MP2": 165.4, "CCSD(T)": 167.3, "ZBL": 245.0, "Kr–C": 235.1, "Molière": 323.5}, {"distance_Å": 1.0, "r²SCAN": 97.85, "LDA": 94.31, "PBE0": 98.09, "ωB97M-V": 98.47, "Hartree–Fock": 104.4, "MP2": 95.13, "CCSD(T)": 98.02, "ZBL": 160.7, "Kr–C": 152.7, "Molière": 209.7}, {"distance_Å": 1.1, "r²SCAN": 57.03, "LDA": 53.58, "PBE0": 57.44, "ωB97M-V": 57.76, "Hartree–Fock": 64.61, "MP2": 53.63, "CCSD(T)": 57.26, "ZBL": 107.7, "Kr–C": 100.9, "Molière": 137.3}, {"distance_Å": 1.2, "r²SCAN": 32.36, "LDA": 28.89, "PBE0": 32.98, "ωB97M-V": 33.28, "Hartree–Fock": 40.9, "MP2": 28.19, "CCSD(T)": 32.68, "ZBL": 73.51, "Kr–C": 67.5, "Molière": 90.66}, {"distance_Å": 1.3, "r²SCAN": 17.39, "LDA": 13.85, "PBE0": 17.99, "ωB97M-V": 18.38, "Hartree–Fock": 26.52, "MP2": 12.49, "CCSD(T)": 17.73, "ZBL": 51.04, "Kr–C": 45.65, "Molière": 60.27}, {"distance_Å": 1.4, "r²SCAN": 8.438, "LDA": 4.931, "PBE0": 9.145, "ωB97M-V": 9.521, "Hartree–Fock": 18.07, "MP2": 3.089, "CCSD(T)": 8.605, "ZBL": 35.99, "Kr–C": 31.12, "Molière": 40.31}, {"distance_Å": 1.5, "r²SCAN": 3.283, "LDA": -0.182, "PBE0": 4.099, "ωB97M-V": 4.465, "Hartree–Fock": 13.15, "MP2": -2.188, "CCSD(T)": 3.663, "ZBL": 25.74, "Kr–C": 21.36, "Molière": 27.1}, {"distance_Å": 1.6, "r²SCAN": 0.432, "LDA": -2.982, "PBE0": 1.345, "ωB97M-V": 1.713, "Hartree–Fock": 9.976, "MP2": -5.246, "CCSD(T)": 0.406, "ZBL": 18.65, "Kr–C": 14.74, "Molière": 18.3}, {"distance_Å": 1.8, "r²SCAN": -1.732, "LDA": -5.009, "PBE0": -0.699, "ωB97M-V": -0.286, "Hartree–Fock": 5.494, "MP2": -7.339, "ZBL": 10.14, "Kr–C": 7.117, "Molière": 8.439}, {"distance_Å": 2.0, "r²SCAN": -2.293, "LDA": -4.937, "PBE0": -1.339, "ωB97M-V": -0.92, "Hartree–Fock": 2.67, "MP2": -5.433, "CCSD(T)": -1.94, "ZBL": 5.736, "Kr–C": 3.483, "Molière": 3.94}], "closest_approach": {"about": "The turning point of a head-on collision with that energy in the centre-of-mass frame, by interpolating each method's energies.", "values": [{"energy_eV": 1, "distance_Å": {"r²SCAN": 1.573, "LDA": 1.471, "PBE0": 1.621, "ωB97M-V": 1.647, "MP2": 1.433, "CCSD(T)": 1.571, "ZBL": 2.682, "Kr–C": 2.356, "Molière": 2.367}, "formulas'_errors_in_%_of_r²SCAN's_distance": {"ZBL": 70.5, "Kr–C": 49.8, "Molière": 50.5}, "of_the_methods_but_Hartree–Fock": {"spread_in_%_of_r²SCAN's_distance": 13.6, "against_ZBL": "all stop the atoms closer together"}}, {"energy_eV": 3, "distance_Å": {"r²SCAN": 1.508, "LDA": 1.431, "PBE0": 1.532, "ωB97M-V": 1.544, "Hartree–Fock": 1.97, "MP2": 1.401, "CCSD(T)": 1.516, "ZBL": 2.242, "Kr–C": 2.042, "Molière": 2.072}, "formulas'_errors_in_%_of_r²SCAN's_distance": {"ZBL": 48.7, "Kr–C": 35.5, "Molière": 37.5}, "of_the_methods_but_Hartree–Fock": {"spread_in_%_of_r²SCAN's_distance": 9.5, "against_ZBL": "all stop the atoms closer together"}}, {"energy_eV": 10, "distance_Å": {"r²SCAN": 1.378, "LDA": 1.337, "PBE0": 1.387, "ωB97M-V": 1.393, "Hartree–Fock": 1.599, "MP2": 1.322, "CCSD(T)": 1.38, "ZBL": 1.805, "Kr–C": 1.706, "Molière": 1.756}, "formulas'_errors_in_%_of_r²SCAN's_distance": {"ZBL": 31.0, "Kr–C": 23.8, "Molière": 27.4}, "of_the_methods_but_Hartree–Fock": {"spread_in_%_of_r²SCAN's_distance": 5.2, "against_ZBL": "all stop the atoms closer together"}}, {"energy_eV": 30, "distance_Å": {"r²SCAN": 1.213, "LDA": 1.194, "PBE0": 1.216, "ωB97M-V": 1.218, "Hartree–Fock": 1.27, "MP2": 1.191, "CCSD(T)": 1.215, "ZBL": 1.454, "Kr–C": 1.41, "Molière": 1.474}, "formulas'_errors_in_%_of_r²SCAN's_distance": {"ZBL": 19.9, "Kr–C": 16.2, "Molière": 21.6}, "of_the_methods_but_Hartree–Fock": {"spread_in_%_of_r²SCAN's_distance": 2.2, "against_ZBL": "all stop the atoms closer together"}}, {"energy_eV": 100, "distance_Å": {"r²SCAN": 0.996, "LDA": 0.989, "PBE0": 0.996, "ωB97M-V": 0.997, "Hartree–Fock": 1.009, "MP2": 0.991, "CCSD(T)": 0.996, "ZBL": 1.119, "Kr–C": 1.102, "Molière": 1.176}, "formulas'_errors_in_%_of_r²SCAN's_distance": {"ZBL": 12.4, "Kr–C": 10.7, "Molière": 18.1}, "of_the_methods_but_Hartree–Fock": {"spread_in_%_of_r²SCAN's_distance": 0.8, "against_ZBL": "all stop the atoms closer together"}}, {"energy_eV": 300, "distance_Å": {"r²SCAN": 0.796, "LDA": 0.793, "PBE0": 0.796, "ωB97M-V": 0.796, "Hartree–Fock": 0.798, "MP2": 0.795, "CCSD(T)": 0.796, "ZBL": 0.854, "Kr–C": 0.846, "Molière": 0.917}, "formulas'_errors_in_%_of_r²SCAN's_distance": {"ZBL": 7.3, "Kr–C": 6.3, "Molière": 15.3}, "of_the_methods_but_Hartree–Fock": {"spread_in_%_of_r²SCAN's_distance": 0.3, "against_ZBL": "all stop the atoms closer together"}}, {"energy_eV": 1000, "distance_Å": {"r²SCAN": 0.597, "LDA": 0.596, "PBE0": 0.597, "ωB97M-V": 0.597, "Hartree–Fock": 0.599, "MP2": 0.598, "CCSD(T)": 0.598, "ZBL": 0.606, "Kr–C": 0.602, "Molière": 0.654}, "formulas'_errors_in_%_of_r²SCAN's_distance": {"ZBL": 1.4, "Kr–C": 0.8, "Molière": 9.5}, "of_the_methods_but_Hartree–Fock": {"spread_in_%_of_r²SCAN's_distance": 0.3, "against_ZBL": "all stop the atoms closer together"}}, {"energy_eV": 3000, "distance_Å": {"r²SCAN": 0.4172, "LDA": 0.4166, "PBE0": 0.4171, "ωB97M-V": 0.4172, "Hartree–Fock": 0.4176, "MP2": 0.4173, "CCSD(T)": 0.4174, "ZBL": 0.421, "Kr–C": 0.4194, "Molière": 0.4432}, "formulas'_errors_in_%_of_r²SCAN's_distance": {"ZBL": 0.9, "Kr–C": 0.5, "Molière": 6.2}, "of_the_methods_but_Hartree–Fock": {"spread_in_%_of_r²SCAN's_distance": 0.2, "against_ZBL": "all stop the atoms closer together"}}]}, "momentum_transfer_cross_section": {"about": "The classical scattering integral of 1 − cos θ over the impact area, at that energy in the centre-of-mass frame, by our own quadrature. A calculated curve counts only where it's positive, so the pair's attraction is left out. The nuclear stopping is the energy that the moving atom loses to one at rest, integrated over the impact area, and so is that area times half its loss in a head-on collision. It's for the elements' mean masses, and leaves out electronic stopping.", "values": [{"energy_eV": 100, "area_Å²": {"r²SCAN": 3.56, "LDA": 3.51, "PBE0": 3.56, "ωB97M-V": 3.57, "MP2": 3.53, "CCSD(T)": 3.57, "ZBL": 4.61, "Kr–C": 4.45, "Molière": 4.99}, "formulas'_errors_in_%_of_r²SCAN's_area": {"ZBL": 29.4, "Kr–C": 24.8, "Molière": 40.2}, "nuclear_stopping": {"Co on Nb": {"energy_in_the_laboratory_eV": 163, "eV_Å²": {"r²SCAN": 277.0, "ZBL": 358.0}}, "Nb on Co": {"energy_in_the_laboratory_eV": 258, "eV_Å²": {"r²SCAN": 436.0, "ZBL": 564.0}}}}, {"energy_eV": 300, "area_Å²": {"r²SCAN": 2.33, "LDA": 2.32, "PBE0": 2.33, "ωB97M-V": 2.33, "MP2": 2.33, "CCSD(T)": 2.33, "ZBL": 2.76, "Kr–C": 2.7, "Molière": 3.14}, "formulas'_errors_in_%_of_r²SCAN's_area": {"ZBL": 18.4, "Kr–C": 16.0, "Molière": 35.0}, "nuclear_stopping": {"Co on Nb": {"energy_in_the_laboratory_eV": 490, "eV_Å²": {"r²SCAN": 542.0, "ZBL": 642.0}}, "Nb on Co": {"energy_in_the_laboratory_eV": 773, "eV_Å²": {"r²SCAN": 855.0, "ZBL": 1010.0}}}}, {"energy_eV": 1000, "area_Å²": {"r²SCAN": 1.35, "LDA": 1.35, "PBE0": 1.35, "ωB97M-V": 1.35, "MP2": 1.36, "CCSD(T)": 1.35, "ZBL": 1.45, "Kr–C": 1.43, "Molière": 1.69}, "formulas'_errors_in_%_of_r²SCAN's_area": {"ZBL": 6.8, "Kr–C": 5.3, "Molière": 25.0}, "nuclear_stopping": {"Co on Nb": {"energy_in_the_laboratory_eV": 1634, "eV_Å²": {"r²SCAN": 1050.0, "ZBL": 1120.0}}, "Nb on Co": {"energy_in_the_laboratory_eV": 2576, "eV_Å²": {"r²SCAN": 1660.0, "ZBL": 1770.0}}}}, {"energy_eV": 3000, "area_Å²": {"r²SCAN": 0.718, "LDA": 0.716, "PBE0": 0.717, "ωB97M-V": 0.718, "MP2": 0.719, "CCSD(T)": 0.719, "ZBL": 0.73, "Kr–C": 0.724, "Molière": 0.836}, "formulas'_errors_in_%_of_r²SCAN's_area": {"ZBL": 1.7, "Kr–C": 0.8, "Molière": 16.4}, "nuclear_stopping": {"Co on Nb": {"energy_in_the_laboratory_eV": 4903, "eV_Å²": {"r²SCAN": 1670.0, "ZBL": 1700.0}}, "Nb on Co": {"energy_in_the_laboratory_eV": 7729, "eV_Å²": {"r²SCAN": 2640.0, "ZBL": 2680.0}}}}]}, "electronic_states": {"about": "In r²SCAN. The screening is the energy as a share of the bare nuclei's repulsion. The spin is the excess of electrons with one spin over those with the other, or 2S. Where S² is well over S(S + 1), the determinant mixes several spin states, and its spin needn't be the true ground state's. Other methods' spins are given where their lowest configuration's differs. A dipole is positive if the second atom's end is. The next configuration's energy is over the lowest's, and is given only where one that was run lies within 1 eV. It has to differ in its numbers of σ, π, δ or φ electrons, or of doubly filled orbitals.", "values": [{"distance_Å": 0.25, "screening": 0.176, "electrons": "28 σ, 28 π, 12 δ", "spin": 0, "S²": 0.0, "highest_filled_level_eV": -4.63, "dipole_D": -1.04, "starts_tried": 6}, {"distance_Å": 0.3, "screening": 0.137, "electrons": "28 σ, 28 π, 12 δ", "spin": 0, "S²": 0.0, "highest_filled_level_eV": -6.11, "dipole_D": 5.2, "starts_tried": 6}, {"distance_Å": 0.35, "screening": 0.106, "electrons": "28 σ, 28 π, 12 δ", "spin": 0, "S²": 0.0, "highest_filled_level_eV": -7.1, "dipole_D": 3.81, "starts_tried": 5}, {"distance_Å": 0.4, "screening": 0.0847, "electrons": "28 σ, 28 π, 12 δ", "spin": 0, "S²": 0.0, "highest_filled_level_eV": -6.02, "dipole_D": 2.29, "starts_tried": 6}, {"distance_Å": 0.45, "screening": 0.0681, "electrons": "28 σ, 28 π, 12 δ", "spin": 0, "S²": 0.0, "highest_filled_level_eV": -4.5, "dipole_D": 1.28, "starts_tried": 15}, {"distance_Å": 0.5, "screening": 0.0552, "electrons": "28 σ, 28 π, 12 δ", "spin": 0, "S²": 0.0, "highest_filled_level_eV": -3.22, "dipole_D": 0.61, "spin_in_other_methods": {"Hartree–Fock": 2}, "next_configuration_eV": 0.53, "starts_tried": 18}, {"distance_Å": 0.6, "screening": 0.037, "electrons": "29 σ, 29 π, 10 δ", "spin": 4, "S²": 6.01, "highest_filled_level_eV": -3.19, "dipole_D": 4.06, "next_configuration_eV": 0.75, "starts_tried": 29}, {"distance_Å": 0.7, "screening": 0.0233, "electrons": "30 σ, 30 π, 8 δ", "spin": 2, "S²": 2.09, "highest_filled_level_eV": -3.9, "dipole_D": 2.2, "next_configuration_eV": 0.09, "starts_tried": 23}, {"distance_Å": 0.8, "screening": 0.0147, "electrons": "30 σ, 30 π, 8 δ", "spin": 2, "S²": 2.12, "highest_filled_level_eV": -3.93, "dipole_D": 2.54, "next_configuration_eV": 0.41, "starts_tried": 20}, {"distance_Å": 0.9, "screening": 0.00944, "electrons": "30 σ, 30 π, 8 δ", "spin": 2, "S²": 2.19, "highest_filled_level_eV": -4.07, "dipole_D": 2.55, "next_configuration_eV": 0.33, "starts_tried": 23}, {"distance_Å": 1.0, "screening": 0.00614, "electrons": "30 σ, 30 π, 8 δ", "spin": 2, "S²": 2.27, "highest_filled_level_eV": -4.16, "dipole_D": 2.5, "next_configuration_eV": 0.04, "starts_tried": 21}, {"distance_Å": 1.1, "screening": 0.00394, "electrons": "30 σ, 29 π, 9 δ", "spin": 0, "S²": 1.31, "highest_filled_level_eV": -3.38, "dipole_D": 2.17, "spin_in_other_methods": {"LDA": 2, "PBE0": 2, "ωB97M-V": 2, "MP2": 2, "CCSD(T)": 2}, "next_configuration_eV": 0.28, "starts_tried": 19}, {"distance_Å": 1.2, "screening": 0.00244, "electrons": "30 σ, 29 π, 9 δ", "spin": 0, "S²": 1.34, "highest_filled_level_eV": -3.33, "dipole_D": 2.18, "spin_in_other_methods": {"LDA": 2, "PBE0": 2, "ωB97M-V": 2, "MP2": 2, "CCSD(T)": 2}, "next_configuration_eV": 0.09, "starts_tried": 32}, {"distance_Å": 1.3, "screening": 0.00142, "electrons": "30 σ, 28 π, 10 δ", "spin": 2, "S²": 2.01, "highest_filled_level_eV": -3.21, "dipole_D": 1.74, "next_configuration_eV": 0.11, "starts_tried": 33}, {"distance_Å": 1.4, "screening": 0.000741, "electrons": "30 σ, 28 π, 10 δ", "spin": 2, "S²": 2.02, "highest_filled_level_eV": -3.18, "dipole_D": 1.79, "next_configuration_eV": 0.17, "starts_tried": 29}, {"distance_Å": 1.5, "screening": 0.000309, "electrons": "30 σ, 28 π, 10 δ", "spin": 2, "S²": 2.03, "highest_filled_level_eV": -3.18, "dipole_D": 1.79, "spin_in_other_methods": {"MP2": 0}, "next_configuration_eV": 0.18, "starts_tried": 30}, {"distance_Å": 1.6, "screening": 4.34e-05, "electrons": "30 σ, 28 π, 10 δ", "spin": 2, "S²": 2.04, "highest_filled_level_eV": -3.22, "dipole_D": 1.77, "spin_in_other_methods": {"MP2": 0}, "next_configuration_eV": 0.16, "starts_tried": 30}, {"distance_Å": 1.8, "screening": -0.000196, "electrons": "30 σ, 28 π, 10 δ", "spin": 2, "S²": 2.15, "highest_filled_level_eV": -3.35, "dipole_D": 1.72, "spin_in_other_methods": {"MP2": 0}, "next_configuration_eV": 0.09, "starts_tried": 37}, {"distance_Å": 2.0, "screening": -0.000288, "electrons": "31 σ, 28 π, 9 δ", "spin": 2, "S²": 3.26, "highest_filled_level_eV": -3.63, "dipole_D": 1.57, "spin_in_other_methods": {"MP2": 0}, "next_configuration_eV": 0.34, "starts_tried": 41}]}, "convergence_with_the_basis": [{"distance_Å": 0.4, "r²SCAN_eV": {"double_zeta": 3414.2, "triple_zeta": 3376.7, "quadruple_zeta": 3372.3}, "triple_over_quadruple_in_%": 0.1}, {"distance_Å": 0.8, "r²SCAN_eV": {"double_zeta": 295.7, "triple_zeta": 292.6, "quadruple_zeta": 291.9}, "triple_over_quadruple_in_%": 0.2}, {"distance_Å": 1.2, "r²SCAN_eV": {"double_zeta": 32.94, "triple_zeta": 32.36, "quadruple_zeta": 32.09}, "triple_over_quadruple_in_%": 0.8}, {"distance_Å": 1.5, "r²SCAN_eV": {"double_zeta": 3.458, "triple_zeta": 3.283, "quadruple_zeta": 3.232}, "triple_over_quadruple_in_%": 1.6}], "against_VASP": {"about": "How close VASP's PAW files can come. These are other runs than those above: r²SCAN without spin and with Fermi smearing of 0.3 eV, for the pair and its atoms, so that both codes treat spin and occupations alike. The values are free energies. VASP had its PBE-made files, a cubic box of 11 Å and the stated cutoff. Its error is against PySCF with all electrons, and includes those of its frozen cores, its overlapping spheres, its cutoff and its box, and that of PySCF's basis. The box's reached 3.5% in tests with Cs, at 3 eV. VASP's error is given as a percentage only where the all-electron repulsion is over 3 eV. A null is a run that didn't converge or finish, as VASP's may not where its spheres overlap far.", "values": [{"distance_Å": 0.9, "all_electrons_eV": 163.6, "VASP_eV": {"Co and Nb_pv at 400 eV": 138.7, "Co_pv and Nb_sv at 400 eV": 171.6, "Co_sv_GW and Nb_sv_GW at 900 eV": 202.1}, "error_in_%": {"Co and Nb_pv at 400 eV": -15.2, "Co_pv and Nb_sv at 400 eV": 4.9, "Co_sv_GW and Nb_sv_GW at 900 eV": 23.6}}, {"distance_Å": 1.0, "all_electrons_eV": 93.94, "VASP_eV": {"Co and Nb_pv at 400 eV": 85.5, "Co_pv and Nb_sv at 400 eV": 96.62, "Co_sv_GW and Nb_sv_GW at 900 eV": 110.5}, "error_in_%": {"Co and Nb_pv at 400 eV": -9.0, "Co_pv and Nb_sv at 400 eV": 2.8, "Co_sv_GW and Nb_sv_GW at 900 eV": 17.7}}, {"distance_Å": 1.1, "all_electrons_eV": 53.12, "VASP_eV": {"Co and Nb_pv at 400 eV": 53.16, "Co_pv and Nb_sv at 400 eV": 52.94, "Co_sv_GW and Nb_sv_GW at 900 eV": 59.5}, "error_in_%": {"Co and Nb_pv at 400 eV": 0.1, "Co_pv and Nb_sv at 400 eV": -0.3, "Co_sv_GW and Nb_sv_GW at 900 eV": 12.0}}, {"distance_Å": 1.2, "all_electrons_eV": 28.43, "VASP_eV": {"Co and Nb_pv at 400 eV": 32.8, "Co_pv and Nb_sv at 400 eV": 27.74, "Co_sv_GW and Nb_sv_GW at 900 eV": 30.76}, "error_in_%": {"Co and Nb_pv at 400 eV": 15.4, "Co_pv and Nb_sv at 400 eV": -2.4, "Co_sv_GW and Nb_sv_GW at 900 eV": 8.2}}, {"distance_Å": 1.3, "all_electrons_eV": 13.49, "VASP_eV": {"Co and Nb_pv at 400 eV": 18.99, "Co_pv and Nb_sv at 400 eV": 13.49, "Co_sv_GW and Nb_sv_GW at 900 eV": 14.28}, "error_in_%": {"Co and Nb_pv at 400 eV": 40.8, "Co_pv and Nb_sv at 400 eV": 0.0, "Co_sv_GW and Nb_sv_GW at 900 eV": 5.9}}, {"distance_Å": 1.4, "all_electrons_eV": 4.623, "VASP_eV": {"Co and Nb_pv at 400 eV": 9.221, "Co_pv and Nb_sv at 400 eV": 5.368, "Co_sv_GW and Nb_sv_GW at 900 eV": 4.865}, "error_in_%": {"Co and Nb_pv at 400 eV": 99.4, "Co_pv and Nb_sv at 400 eV": 16.1, "Co_sv_GW and Nb_sv_GW at 900 eV": 5.2}}, {"distance_Å": 1.5, "all_electrons_eV": -0.473, "VASP_eV": {"Co and Nb_pv at 400 eV": 2.776, "Co_pv and Nb_sv at 400 eV": 0.605, "Co_sv_GW and Nb_sv_GW at 900 eV": -0.388}}, {"distance_Å": 1.6, "all_electrons_eV": -3.284, "VASP_eV": {"Co and Nb_pv at 400 eV": -1.179, "Co_pv and Nb_sv at 400 eV": -2.261, "Co_sv_GW and Nb_sv_GW at 900 eV": -3.228}}, {"distance_Å": 1.8, "all_electrons_eV": -5.382, "VASP_eV": {"Co and Nb_pv at 400 eV": -4.642, "Co_pv and Nb_sv at 400 eV": -4.899, "Co_sv_GW and Nb_sv_GW at 900 eV": -5.336}}, {"distance_Å": 2.0, "all_electrons_eV": null, "VASP_eV": {"Co and Nb_pv at 400 eV": -5.186, "Co_pv and Nb_sv at 400 eV": -5.288, "Co_sv_GW and Nb_sv_GW at 900 eV": -5.405}}, {"distance_Å": 2.2, "all_electrons_eV": -4.81, "VASP_eV": {"Co and Nb_pv at 400 eV": -4.706, "Co_pv and Nb_sv at 400 eV": -4.755, "Co_sv_GW and Nb_sv_GW at 900 eV": -4.787}}]}, "notes_on_the_results": {"doubts": ["CCSD(T) isn't given at 1.8 Å, where it probably missed its lowest state.", "At 1.2, 1.3, 1.5, 1.6, 1.8, 2 Å a coupled-cluster amplitude is over 0.25, so one determinant describes the pair poorly, and MP2 and CCSD(T) are less sure there.", "At 1.2, 1.3, 1.4, 1.5, 1.6, 2 Å MP2 is over 1.5 eV and over 10% from CCSD(T), so its second order isn't enough there."]}, "run_times": ["a free atom's levels in PySCF, in r²SCAN and then Hartree–Fock, to choose its frozen core, 2 runs (1 atoms): 7 to 13 s each on 16 vCPUs (AMD EPYC).", "all-electron runs of a free atom in PySCF: a search of its configurations in r²SCAN, and then LDA, PBE0, ωB97M-V, Hartree–Fock, MP2 and CCSD(T), 2 runs (1 atoms): 148 to 170 s each on 16 vCPUs (AMD EPYC).", "all-electron runs of the pair at each distance in PySCF: a search of its configurations in r²SCAN, and then LDA, PBE0, ωB97M-V, Hartree–Fock, MP2 and CCSD(T) (2 atoms): 14,527 s on 32 vCPUs (Intel Xeon).", "a search of the pair's configurations, in all-electron Hartree–Fock in PySCF (2 atoms): 3,084 s on 16 vCPUs (AMD EPYC).", "all-electron runs of a free atom in PySCF, from each high-spin filling of its s and d orbitals: r²SCAN, LDA, PBE0, ωB97M-V, Hartree–Fock, MP2 and CCSD(T), 2 runs (1 atoms): 153 to 182 s each on 16 vCPUs (AMD EPYC, Intel Xeon).", "all-electron r²SCAN single points without spin in PySCF, of the pair and its atoms (2 atoms): 215 s on 16 vCPUs (AMD EPYC)."]}